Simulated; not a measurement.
{"formula": "C2H9CoNO7P2", "space_group": "P-1", "property": "electric field gradients and quadrupole couplings", "method": {"name": "r²SCAN+U+rVV10 (U = 2.3 eV on Co)", "program": "dft", "known_error": "In our tests on 74 crystals, none a known magnet or with a U, 83 quadrupole couplings lay typically 10% from the measured ones, but small ones can be far off, and in four salts with nearly degenerate d orbitals Fe's Mössbauer splittings were mostly 1.6 to 3 times too large."}, "notes": ["The gradients are for atoms at rest. Vzz is the tensor's principal value of largest size. A coupling is the size of eQVzz/h, for the isotope's tabulated quadrupole moment Q (Stone, IAEA, INDC(NDS)-0833, 2021). A site's number counts its element's sites in the structure's order.", "The gradients are those of the magnetic state, whose order, uneven filling of the orbitals or slight distortion can give a site a gradient or an asymmetry that the structure's symmetry forbids. Where it makes a site's atoms differ, the largest is given. An NQR line leaves out the hyperfine field of that order, which would split it.", "Our tests had no ²H, and no ¹⁴N in a molecule. Where water or a CH₃, NH₃ or NH₄ group turns, a measured coupling is an average, and can be far smaller.", "The remaining notes are on the crystal's structure and ground state.", "In our tests on oxides, the gap in r²SCAN with a U missed measured ones by 0.5 eV on average, and was about as often too wide as too narrow.", "r²SCAN+U+rVV10 can choose the wrong magnetic order, or give one to a crystal that really has none."], "caution": "Some of these results are doubtful; see the notes after them.", "structure": {"cell": {"a": 5.467, "b": 7.659, "c": 9.795, "alpha": 71.08, "beta": 82.51, "gamma": 87.78}, "sites": [["N", "2i", 0.2001, 0.1425, 0.3659], ["H", "2i", 0.0425, 0.1782, 0.3156], ["H", "2i", 0.1332, 0.7946, 0.0634], ["H", "2i", 0.1577, 0.1208, 0.476], ["H", "2i", 0.1979, 0.3886, 0.0365], ["H", "2i", 0.2404, 0.8438, 0.8415], ["H", "2i", 0.2599, 0.1509, 0.0605], ["H", "2i", 0.2846, 0.0297, 0.3446], ["H", "2i", 0.3139, 0.2579, 0.3307], ["H", "2i", 0.4883, 0.3205, 0.968], ["Co", "2i", 0.1688, 0.6361, 0.3637], ["C", "2i", 0.1943, 0.3181, 0.8428], ["C", "2i", 0.2909, 0.2917, 0.9864], ["P", "2i", 0.2843, 0.5464, 0.71], ["P", "2i", 0.2887, 0.1424, 0.7552], ["O", "2i", 0.0744, 0.6825, 0.1415], ["O", "2i", 0.1051, 0.1583, 0.648], ["O", "2i", 0.1303, 0.5579, 0.5864], ["O", "2i", 0.2093, 0.6963, 0.7767], ["O", "2i", 0.2438, 0.9512, 0.8824], ["O", "2i", 0.4389, 0.4592, 0.331], ["O", "2i", 0.4419, 0.8405, 0.307]], "relaxed_in": "r²SCAN+U+rVV10 (U = 2.3 eV on Co)", "starting_structure": "a measured one from the Crystallography Open Database"}, "values": {"sites": {"N": {"Vzz_1e21_V_per_m2": -0.5, "asymmetry": 0.37, "isotope": "14N", "quadrupole_coupling_size_MHz": 0.247, "highest_NQR_line_MHz": 0.208}, "H1": {"Vzz_1e21_V_per_m2": 2.73, "asymmetry": 0.03, "isotope": "2H", "quadrupole_coupling_size_MHz": 0.189, "highest_NQR_line_MHz": 0.143}, "H2": {"Vzz_1e21_V_per_m2": 3.51, "asymmetry": 0.14, "isotope": "2H", "quadrupole_coupling_size_MHz": 0.243, "highest_NQR_line_MHz": 0.191}, "H3": {"Vzz_1e21_V_per_m2": 2.73, "asymmetry": 0.02, "isotope": "2H", "quadrupole_coupling_size_MHz": 0.189, "highest_NQR_line_MHz": 0.142}, "H4": {"Vzz_1e21_V_per_m2": 2.71, "asymmetry": 0.04, "isotope": "2H", "quadrupole_coupling_size_MHz": 0.188, "highest_NQR_line_MHz": 0.143}, "H5": {"Vzz_1e21_V_per_m2": 2.01, "asymmetry": 0.17, "isotope": "2H", "quadrupole_coupling_size_MHz": 0.139, "highest_NQR_line_MHz": 0.11}, "H6": {"Vzz_1e21_V_per_m2": 2.77, "asymmetry": 0.05, "isotope": "2H", "quadrupole_coupling_size_MHz": 0.191, "highest_NQR_line_MHz": 0.146}, "H7": {"Vzz_1e21_V_per_m2": 2.7, "asymmetry": 0.01, "isotope": "2H", "quadrupole_coupling_size_MHz": 0.187, "highest_NQR_line_MHz": 0.14}, "H8": {"Vzz_1e21_V_per_m2": 2.58, "asymmetry": 0.03, "isotope": "2H", "quadrupole_coupling_size_MHz": 0.178, "highest_NQR_line_MHz": 0.135}, "H9": {"Vzz_1e21_V_per_m2": 2.81, "asymmetry": 0.03, "isotope": "2H", "quadrupole_coupling_size_MHz": 0.194, "highest_NQR_line_MHz": 0.147}, "Co": {"Vzz_1e21_V_per_m2": 8.94, "asymmetry": 0.65, "Vzz_axis": "at 57° to its shortest bond (to O)", "isotope": "59Co", "quadrupole_coupling_size_MHz": 90.8, "highest_NQR_line_MHz": 18.6}, "C1": {"Vzz_1e21_V_per_m2": 4.25, "asymmetry": 0.22}, "C2": {"Vzz_1e21_V_per_m2": 1.31, "asymmetry": 0.32}, "P1": {"Vzz_1e21_V_per_m2": 1.09, "asymmetry": 0.69}, "P2": {"Vzz_1e21_V_per_m2": 3.94, "asymmetry": 0.17}, "O1": {"Vzz_1e21_V_per_m2": -16.2, "asymmetry": 0.89, "isotope": "17O", "quadrupole_coupling_size_MHz": 10.0, "highest_NQR_line_MHz": 2.7}, "O2": {"Vzz_1e21_V_per_m2": 8.07, "asymmetry": 0.57, "isotope": "17O", "quadrupole_coupling_size_MHz": 4.99, "highest_NQR_line_MHz": 1.42}, "O3": {"Vzz_1e21_V_per_m2": 8.28, "asymmetry": 0.7, "isotope": "17O", "quadrupole_coupling_size_MHz": 5.12, "highest_NQR_line_MHz": 1.43}, "O4": {"Vzz_1e21_V_per_m2": 8.81, "asymmetry": 0.15, "isotope": "17O", "quadrupole_coupling_size_MHz": 5.45, "highest_NQR_line_MHz": 1.63}, "O5": {"Vzz_1e21_V_per_m2": -11.1, "asymmetry": 0.94, "isotope": "17O", "quadrupole_coupling_size_MHz": 6.9, "highest_NQR_line_MHz": 1.84}, "O6": {"Vzz_1e21_V_per_m2": 8.62, "asymmetry": 0.25, "isotope": "17O", "quadrupole_coupling_size_MHz": 5.34, "highest_NQR_line_MHz": 1.58}, "O7": {"Vzz_1e21_V_per_m2": 8.6, "asymmetry": 0.37, "isotope": "17O", "quadrupole_coupling_size_MHz": 5.33, "highest_NQR_line_MHz": 1.56}}}, "ground_state": {"method": "r²SCAN+U+rVV10", "program": "dft", "energy_above_hull_meV_per_atom": 89, "magnetic_order": "antiferromagnetic"}, "notes_on_the_results": {"notes": ["By Löwdin's projections, Co's d orbitals hold 7.20 electrons, and dxy + dx²−y² − (dxz + dyz)/2 − dz² is +0.34, with z along the axis of Vzz. These counts move charge from anions to cations, so they compare only between sites with like neighbours, and to about 0.03 electron. A positive imbalance makes Vzz more positive, but uneven p orbitals, which aren't counted, often outweigh it.", "Where the asymmetry is near 1, Vzz's sign and axis say little.", "The remaining notes are on the crystal's structure and ground state.", "The electrons with a U may settle in several states, and this is the lowest that a search found in this cell."]}, "run_times": {"this_property": ["r²SCAN+U+rVV10 single point with electric field gradients (88 atoms, 4×4×4 k-mesh, spin-polarised): 2.6 min on 16 vCPUs (AMD EPYC).", "r²SCAN+U+rVV10 single point (88 atoms, 4×4×4 k-mesh, spin-polarised): 4.0 min on 16 vCPUs (AMD EPYC).", "Together these used 1.8 vCPU-hours."]}}